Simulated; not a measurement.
{"series": "surface segregation, as the dopant changes (its sublattice: anion sites; crystal: AlN; face: (000-1); cover: H; with one top atom in four uncovered)", "what_changes": "the dopant", "about": "These values are gathered from the members' own records, and the series may have further members that aren't given here. A pair of members is compared in the methods that have both. The methods disagree on it if two put it in opposite orders, each by more than any stated margin, and it's otherwise too close to tell if one is within that margin. Signs are counted likewise. A percentage is null where the mean size is within the margin. Agreement between methods doesn't show that they're right.", "quantities": [{"quantity": "the segregation energy from a deep layer to the lowest site in the outermost layer of the atoms that it replaces, with any cover left in place, in eV", "methods_and_checks": ["Plane-wave PAW DFT on slabs in VASP 6.6.1, with no zero-point terms. The structures were relaxed with r²SCAN+rVV10, and any other method is a single point on those. This sort of step missed our check against measurements. Against 6 measured segregation enthalpies on Si(001) and Ge(001), r²SCAN+rVV10 was off by 0.29 eV on average (53% of their mean size), and too low in 4. On the same structures the error was 0.30 eV (53%) in HSE06-D3(BJ), 0.26 eV (47%) in rev-vdW-DF2, 0.28 eV (51%) in RPBE. Of 9 differences over 0.3 eV between those cases, r²SCAN+rVV10 had the right sign in 8, and was off by 0.39 eV (72%) on average. The references are all one laboratory's, from growth that may not have reached equilibrium, and no compound was checked. These checks, and any counts of repeated searches, are from calculations in our DFT code, another code. On our DFT code's structures for 81 cases, VASP's barriers and energies differed from that code's by a mean 0.016 eV in r²SCAN+rVV10 (1.4% of their mean size), by 0.009 eV or less in HSE06-D3(BJ) and RPBE (under 1%), and by 0.031 eV in rev-vdW-DF2 (3%). In the 38 quickest of 64 cases that were repeated whole, r²SCAN+rVV10's values differed by a median 0.013 eV (1%). But three of those searches ended with another path or site, and had values up to fourfold, or 1.5 eV, apart. RPBE has no dispersion term, so can put a state that dispersion binds, as it does a large adsorbed molecule, far too high. The methods' agreement is therefore also counted without it. "], "members": [{"member": "As", "note": "Its own record lists a doubt.", "r²SCAN+rVV10": -3.1, "HSE06-D3(BJ)": -2.92, "rev-vdW-DF2": -2.99, "RPBE": -3.08}, {"member": "Sb", "note": "Its own record lists a doubt.", "r²SCAN+rVV10": -5.64, "HSE06-D3(BJ)": -5.2, "rev-vdW-DF2": -5.32, "RPBE": -5.47}], "agreement": {"margin": 0.03, "all methods but RPBE": {"on_each_member's_sign": {"agree": 2, "disagree": 0}, "on_each_pair's_order": {"agree": 1, "disagree": 0}}, "all methods": {"on_each_member's_sign": {"agree": 2, "disagree": 0}, "on_each_pair's_order": {"agree": 1, "disagree": 0}}, "HSE06-D3(BJ) against r²SCAN+rVV10": {"on_each_member's_sign": {"agree": 2, "disagree": 0}, "on_each_pair's_order": {"agree": 1, "disagree": 0}, "mean_difference": 0.31, "mean_absolute_difference_as_percent_of_the_mean_size": 7.1, "mean_absolute_difference_in_changes_between_members_as_percent_of_their_mean_size": 10.2}, "rev-vdW-DF2 against r²SCAN+rVV10": {"on_each_member's_sign": {"agree": 2, "disagree": 0}, "on_each_pair's_order": {"agree": 1, "disagree": 0}, "mean_difference": 0.215, "mean_absolute_difference_as_percent_of_the_mean_size": 4.9, "mean_absolute_difference_in_changes_between_members_as_percent_of_their_mean_size": 8.3}, "RPBE against r²SCAN+rVV10": {"on_each_member's_sign": {"agree": 2, "disagree": 0}, "on_each_pair's_order": {"agree": 1, "disagree": 0}, "mean_difference": 0.095, "mean_absolute_difference_as_percent_of_the_mean_size": 2.2, "mean_absolute_difference_in_changes_between_members_as_percent_of_their_mean_size": 5.9}}}, {"quantity": "the segregation energy from a deep layer to the lowest site in the second outermost layer of the atoms that it replaces, with any cover left in place, in eV", "methods_and_checks": ["Plane-wave PAW DFT on slabs in VASP 6.6.1, with no zero-point terms. The structures were relaxed with r²SCAN+rVV10, and any other method is a single point on those. This sort of step missed our check against measurements. Against 6 measured segregation enthalpies on Si(001) and Ge(001), r²SCAN+rVV10 was off by 0.29 eV on average (53% of their mean size), and too low in 4. On the same structures the error was 0.30 eV (53%) in HSE06-D3(BJ), 0.26 eV (47%) in rev-vdW-DF2, 0.28 eV (51%) in RPBE. Of 9 differences over 0.3 eV between those cases, r²SCAN+rVV10 had the right sign in 8, and was off by 0.39 eV (72%) on average. The references are all one laboratory's, from growth that may not have reached equilibrium, and no compound was checked. These checks, and any counts of repeated searches, are from calculations in our DFT code, another code. On our DFT code's structures for 81 cases, VASP's barriers and energies differed from that code's by a mean 0.016 eV in r²SCAN+rVV10 (1.4% of their mean size), by 0.009 eV or less in HSE06-D3(BJ) and RPBE (under 1%), and by 0.031 eV in rev-vdW-DF2 (3%). In the 38 quickest of 64 cases that were repeated whole, r²SCAN+rVV10's values differed by a median 0.013 eV (1%). But three of those searches ended with another path or site, and had values up to fourfold, or 1.5 eV, apart. RPBE has no dispersion term, so can put a state that dispersion binds, as it does a large adsorbed molecule, far too high. The methods' agreement is therefore also counted without it. "], "members": [{"member": "As", "note": "Its own record lists a doubt.", "r²SCAN+rVV10": -0.15, "HSE06-D3(BJ)": -0.09, "rev-vdW-DF2": -0.19, "RPBE": -0.25}, {"member": "Sb", "note": "Its own record lists a doubt.", "r²SCAN+rVV10": -0.31, "HSE06-D3(BJ)": -0.21, "rev-vdW-DF2": -0.37, "RPBE": -0.44}], "agreement": {"margin": 0.03, "all methods but RPBE": {"on_each_member's_sign": {"agree": 2, "disagree": 0}, "on_each_pair's_order": {"agree": 1, "disagree": 0}}, "all methods": {"on_each_member's_sign": {"agree": 2, "disagree": 0}, "on_each_pair's_order": {"agree": 1, "disagree": 0}}, "HSE06-D3(BJ) against r²SCAN+rVV10": {"on_each_member's_sign": {"agree": 2, "disagree": 0}, "on_each_pair's_order": {"agree": 1, "disagree": 0}, "mean_difference": 0.08, "mean_absolute_difference_as_percent_of_the_mean_size": 34.8, "mean_absolute_difference_in_changes_between_members_as_percent_of_their_mean_size": 25.0}, "rev-vdW-DF2 against r²SCAN+rVV10": {"on_each_member's_sign": {"agree": 2, "disagree": 0}, "on_each_pair's_order": {"agree": 1, "disagree": 0}, "mean_difference": -0.05, "mean_absolute_difference_as_percent_of_the_mean_size": 21.7, "mean_absolute_difference_in_changes_between_members_as_percent_of_their_mean_size": 12.5}, "RPBE against r²SCAN+rVV10": {"on_each_member's_sign": {"agree": 2, "disagree": 0}, "on_each_pair's_order": {"agree": 1, "disagree": 0}, "mean_difference": -0.115, "mean_absolute_difference_as_percent_of_the_mean_size": 50.0, "mean_absolute_difference_in_changes_between_members_as_percent_of_their_mean_size": 18.8}}}]}